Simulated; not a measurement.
{"formula": "(NH4)2NaGaF6", "space_group": "Fm-3m", "property": "Bader charges", "method": {"name": "r²SCAN, with Bader's analysis of the density", "program": "our DFT code", "known_error": "In our tests on over 100 crystals, our DFT code's and VASP's mean charges of an element differed by 0.01 e in the median, and by about 0.3 e at most, in perchlorates, where our DFT code's match a calculation with all the electrons."}, "notes": ["A Bader charge is not an oxidation state: in a salt it's usually smaller, and in an alloy it also counts how the atoms share the space.", "Our own script averages the atoms' charges, and gives any maximum of the density on a bond between two like atoms of a non-metal or metalloid to those atoms.", "The remaining notes are on the crystal's structure and ground state.", "The gap in r²SCAN is typically 20 to 30% too narrow, by our tests."], "structure": {"cell": {"a": 8.467}, "sites": [["Na", "4a", 0, 0, 0], ["Ga", "4b", 0.5, 0.5, 0.5], ["N", "8c", 0.25, 0.25, 0.25], ["H", "32f", 0.3195, 0.3195, 0.3195], ["F", "24e", 0.2762, 0, 0]], "relaxed_in": "r²SCAN", "starting_structure": "a calculated one from the Materials Project"}, "values": {"mean_charges_e": {"Na": 0.92, "Ga": 2.17, "N": -1.13, "H": 0.5, "F": -0.81}, "mean_basin_volumes_Å3": {"Na": 8.5, "Ga": 6.3, "N": 14.6, "H": 2.2, "F": 15.0}}, "ground_state": {"method": "r²SCAN", "program": "our DFT code", "energy_above_hull_meV_per_atom": 0, "magnetic_order": "none"}, "run_times": {"this_property": ["Our DFT code, r²SCAN single point with Bader charges (18 atoms, 7×7×7 k-mesh): 11 s on 4 vCPUs (AMD EPYC)."]}}